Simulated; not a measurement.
{"material": "amorphous Sn₆₅Ga₂₇Zn₈ oxide", "family": "amorphous oxide semiconductors", "design": {"base": "Sn", "second": "Zn", "second_percent": 8, "third": "Ga", "third_percent": 27, "fourth": null, "fourth_percent": 0}, "nominal_atomic_percent": {"Ga": 9.69, "O": 64.09, "Sn": 23.34, "Zn": 2.87}, "method": "One cell of this glass, which learned potentials quenched from the melt and DFT then relaxed. One cell's values scatter about the glass's. Springs kept the hot anions from pairing. So fast a quench leaves more disorder than a real glass has, and the composition may really crystallise or unmix. VASP then calculated the cells in r²SCAN+rVV10 at one k-point, without spin. A cell counts as relaxed if no force is over 0.15 eV/Å. A learned potential proposes how the ions follow a strain or a field, and directions in which it slides are pinned. That can leave one cell's modulus a fifth too high. The moduli are Voigt's averages, an upper bound. Neighbours are counted within 1.32 times the cation's usual distance to its three nearest anions, and their means are over the cations. The mean bond length averages each kind of bond's median. The formation energy is from the elements' crystals and molecules, whose runs had their own cutoff and k-meshes, with no correction. The electrons' responses are plain r²SCAN's. ε∞ is from our DFT code, by perturbation theory on a 3×3×3 mesh, with the cells as VASP had relaxed them. The ions' part of κ is VASP's, with Born charges from a finite field at one k-point. The spectrum is VASP's, of independent electrons on a 3×3×3 mesh, with the empty bands raised by HSE06's shift. Tauc's line is fitted where α is 30,000 to 200,000 per cm, and no gap is given where it ends well below the cells' lowest transitions. The index is at 633 nm, from our DFT code's ε∞, with that spectrum's dispersion.", "check_against_measurements": {"summary": "Against measurements on dense films and bulk glasses of oxides and oxynitrides, this method's mean error, and its root-mean-square error in a change, were: density 1% low and 5% (45 cases); Young's modulus 18% low and 21% (29 cases); index 1% high and 3% (34 cases); dielectric constant κ 3% low and 37% (76 cases); Tauc gap 13% low and 23% (31 cases, and 1 with no value). Over amorphous materials of all sorts, they were 1% high and 2% for 50 bond lengths, and 1% high and 13% for 53 coordination numbers. No formation energy or thermal conductivity was compared. Those cases had ε∞ from VASP's finite field at one k-point, so the index and κ with our DFT code's ε∞ haven't been compared with measurements.", "properties": {"density": {"bar": "met", "least_change_taken_as_resolved": "12%"}, "Young's modulus": {"bar": "missed, with an error in a change of 21% (23% among films), against a bar of 11% and 64% for predicting no change", "least_change_taken_as_resolved": "26%"}, "refractive index": {"bar": "missed, with an error in a change of 4.1% among films, against a bar of 3.5% and 19% for predicting no change", "least_change_taken_as_resolved": "7%"}, "dielectric constant κ": {"bar": "missed, with an error in a change of 37% (45% among films), against a bar of 15% and 90% for predicting no change", "least_change_taken_as_resolved": "57%"}, "mean bond length": {"bar": "missed, with an error in a change of 2.7% among films, against a bar of 2% and 22% for predicting no change", "least_change_taken_as_resolved": "4%"}, "mean coordination number": {"bar": "missed, with an error in a change of 13% (15% among films), against a bar of 10% and 69% for predicting no change", "least_change_taken_as_resolved": "17%"}}}, "atoms_in_the_cell": {"Ga": 10, "O": 66, "Sn": 24, "Zn": 3}, "density_g_per_cm3": 6.243, "youngs_modulus_gpa": 137.539, "mean_coordination": 5.568, "mean_bond_length_angstrom": 2.028, "formation_energy_ev_per_atom": -1.814, "static_dielectric_constant": 13.437, "refractive_index": 2.07, "bulk_modulus_gpa": 124.05, "shear_modulus_gpa": 52.288, "electronic_dielectric_constant": 4.108, "hse06_gap_between_levels_at_gamma_ev": 2.693, "failures": [], "structure_from_the_learned_potential": {"cubic_cell_side_angstrom": 10.866, "positions_angstrom": {"Ga": [[6.962, 10.474, 4.386], [2.499, 3.035, 6.66], [10.802, 5.176, 6.127], [2.519, 4.751, 1.034], [4.46, 0.136, 6.081], [6.379, 2.818, 6.833], [2.876, 1.02, 8.784], [8.814, 5.606, 0.763], [5.96, 4.752, 2.518], [7.862, 0.484, 1.138]], "O": [[7.524, 4.507, 3.663], [1.251, 0.118, 5.434], [5.71, 7.542, 7.873], [9.623, 6.177, 4.827], [2.511, 2.701, 8.388], [10.126, 2.891, 3.352], [6.709, 9.817, 8.658], [9.152, 4.302, 6.502], [0.182, 8.787, 4.261], [3.489, 10.501, 7.634], [10.508, 2.348, 8.501], [8.474, 0.888, 10.164], [2.336, 3.147, 3.994], [6.16, 0.557, 0.299], [1.582, 3.085, 1.372], [5.104, 8.957, 0.809], [1.143, 0.689, 2.951], [9.546, 4.057, 10.568], [3.127, 8.191, 2.941], [3.259, 6.511, 0.259], [3.436, 1.249, 10.541], [5.567, 0.877, 4.634], [7.738, 2.46, 8.098], [5.759, 9.525, 5.822], [4.333, 5.34, 8.897], [6.198, 4.646, 6.582], [5.475, 1.336, 7.51], [4.037, 6.711, 5.171], [2.953, 7.232, 7.59], [3.241, 4.662, 6.331], [0.379, 8.753, 7.184], [10.225, 5.136, 1.926], [9.542, 0.158, 7.528], [6.49, 7.098, 10.582], [0.441, 7.85, 1.78], [1.165, 5.97, 4.95], [5.578, 6.622, 2.657], [3.542, 1.803, 5.732], [1.558, 4.755, 10.256], [2.026, 5.643, 2.591], [8.324, 9.664, 5.503], [7.079, 4.823, 0.858], [0.096, 1.254, 0.351], [4.678, 4.289, 3.901], [4.342, 4.157, 0.981], [0.299, 5.696, 7.925], [1.213, 7.744, 9.535], [6.024, 2.827, 9.973], [8.486, 2.35, 1.435], [8.535, 7.134, 1.909], [8.666, 7.385, 7.464], [1.397, 10.769, 9.088], [9.835, 1.177, 5.192], [3.529, 8.878, 9.748], [3.772, 1.366, 2.184], [3.55, 9.805, 4.781], [6.041, 2.691, 2.503], [0.676, 3.269, 6.081], [10.005, 9.341, 9.826], [6.717, 7.075, 5.437], [9.473, 6.82, 10.336], [2.047, 9.934, 1.369], [7.919, 0.538, 3.083], [6.301, 9.12, 3.27], [8.097, 9.498, 1.078], [7.607, 2.382, 5.483]], "Sn": [[6.707, 0.957, 9.128], [0.082, 6.547, 3.279], [0.72, 1.951, 4.456], [10.436, 3.13, 1.34], [10.266, 7.526, 8.588], [8.032, 2.515, 3.486], [10.328, 0.478, 9.389], [9.748, 8.407, 0.716], [5.499, 8.546, 9.641], [2.159, 9.059, 8.18], [2.458, 6.146, 9.223], [6.698, 7.957, 1.633], [2.898, 5.161, 4.345], [1.851, 9.751, 3.681], [9.336, 2.227, 6.856], [4.307, 2.285, 3.88], [4.661, 6.018, 7.0], [10.325, 10.052, 5.834], [7.195, 8.529, 6.829], [3.148, 8.372, 0.92], [4.809, 8.227, 4.222], [4.982, 2.176, 0.73], [1.994, 1.069, 1.124], [7.826, 5.441, 5.418]], "Zn": [[0.119, 4.061, 9.147], [7.821, 3.211, 10.538], [5.479, 5.305, 10.491]]}}, "structure_relaxed_by_dft": {"cubic_cell_side_angstrom": 10.847, "positions_angstrom": {"Ga": [[6.962, 10.458, 4.383], [2.481, 3.033, 6.659], [10.783, 5.174, 6.116], [2.519, 4.737, 1.039], [4.459, 0.132, 6.073], [6.353, 2.81, 6.808], [2.88, 1.018, 8.769], [8.795, 5.596, 0.765], [5.951, 4.745, 2.507], [7.851, 0.492, 1.132]], "O": [[7.517, 4.503, 3.658], [1.252, 0.11, 5.442], [5.702, 7.524, 7.867], [9.601, 6.178, 4.815], [2.496, 2.709, 8.396], [10.108, 2.876, 3.344], [6.709, 9.797, 8.642], [9.125, 4.306, 6.511], [0.191, 8.756, 4.247], [3.484, 10.476, 7.62], [10.495, 2.335, 8.478], [8.458, 0.896, 10.143], [2.326, 3.149, 3.99], [6.139, 0.54, 0.296], [1.579, 3.071, 1.374], [5.093, 8.944, 0.817], [1.14, 0.678, 2.952], [9.535, 4.056, 10.539], [3.118, 8.161, 2.943], [3.277, 6.492, 0.247], [3.433, 1.244, 10.529], [5.57, 0.891, 4.629], [7.718, 2.461, 8.084], [5.757, 9.515, 5.818], [4.317, 5.311, 8.878], [6.178, 4.644, 6.562], [5.454, 1.322, 7.497], [4.03, 6.705, 5.166], [2.945, 7.223, 7.572], [3.225, 4.661, 6.325], [0.372, 8.734, 7.173], [10.208, 5.125, 1.938], [9.498, 0.154, 7.515], [6.492, 7.092, 10.562], [0.456, 7.833, 1.756], [1.168, 5.974, 4.948], [5.573, 6.62, 2.655], [3.528, 1.799, 5.728], [1.547, 4.745, 10.248], [2.025, 5.646, 2.584], [8.321, 9.625, 5.488], [7.057, 4.818, 0.85], [0.08, 1.238, 0.362], [4.669, 4.285, 3.896], [4.341, 4.141, 0.991], [0.311, 5.686, 7.917], [1.211, 7.73, 9.53], [6.004, 2.811, 9.95], [8.461, 2.365, 1.422], [8.534, 7.133, 1.921], [8.648, 7.353, 7.45], [1.39, 10.75, 9.074], [9.818, 1.169, 5.181], [3.522, 8.867, 9.732], [3.756, 1.356, 2.191], [3.555, 9.791, 4.766], [6.032, 2.676, 2.503], [0.66, 3.268, 6.071], [9.982, 9.323, 9.795], [6.702, 7.075, 5.421], [9.461, 6.81, 10.318], [2.043, 9.913, 1.362], [7.927, 0.533, 3.073], [6.288, 9.123, 3.252], [8.087, 9.487, 1.053], [7.6, 2.374, 5.471]], "Sn": [[6.696, 0.952, 9.108], [0.08, 6.552, 3.277], [0.72, 1.945, 4.452], [10.415, 3.13, 1.335], [10.248, 7.508, 8.576], [8.021, 2.513, 3.471], [10.305, 0.475, 9.369], [9.739, 8.4, 0.71], [5.49, 8.535, 9.63], [2.153, 9.039, 8.169], [2.448, 6.128, 9.203], [6.698, 7.954, 1.631], [2.892, 5.16, 4.337], [1.859, 9.729, 3.677], [9.316, 2.229, 6.841], [4.3, 2.284, 3.877], [4.647, 6.009, 6.992], [10.305, 10.031, 5.829], [7.184, 8.513, 6.824], [3.142, 8.348, 0.923], [4.812, 8.204, 4.203], [4.975, 2.163, 0.735], [1.983, 1.061, 1.119], [7.811, 5.441, 5.411]], "Zn": [[0.129, 4.045, 9.125], [7.811, 3.22, 10.474], [5.448, 5.313, 10.481]]}}, "run_times": ["melt and quench on the learned potential PET-MAD-S 1.6, 3 runs (100 to 103 atoms): 2,400 to 3,637 s each on 16 vCPUs (AMD EPYC, Intel Xeon).", "r²SCAN response to a field in our DFT code, 4 runs (100 to 103 atoms): 27 to 32 s each on one H100."]}